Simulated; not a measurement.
{"formula": "RbTlSn2Br6", "space_group": "C2/c", "property": "Bader charges", "method": {"name": "r²SCAN+rVV10, with Bader's analysis of the density", "program": "our DFT code", "known_error": "In our tests on over 100 crystals, our DFT code's and VASP's mean charges of an element differed by 0.01 e in the median, and by about 0.3 e at most, in perchlorates, where our DFT code's match a calculation with all the electrons."}, "notes": ["A Bader charge is not an oxidation state: in a salt it's usually smaller, and in an alloy it also counts how the atoms share the space.", "Our own script averages the atoms' charges, and gives any maximum of the density on a bond between two like atoms of a non-metal or metalloid to those atoms.", "The values leave out spin–orbit coupling.", "The remaining notes are on the crystal's structure and ground state.", "Without spin–orbit coupling, the gap in r²SCAN+rVV10 of a halide of Tl or Pb is typically about 10% too narrow.", "With spin–orbit coupling a gap in r²SCAN+rVV10 is usually too narrow, so it needn't be nearer the real one than the gap without."], "values": {"mean_charges_e": {"Rb": 0.86, "Tl": 0.7, "Sn": 1.12, "Br": -0.63}, "mean_basin_volumes_Å3": {"Rb": 29.1, "Tl": 33.1, "Sn": 27.6, "Br": 39.1}}, "structure": {"cell": {"a": 15.31, "b": 10.046, "c": 12.041, "beta": 128.33}, "sites": [["Rb", "4e", 0, 0.1709, 0.25], ["Tl", "4e", 0, 0.682, 0.25], ["Sn", "8f", 0.1956, 0.4506, 0.6754], ["Br", "8f", 0.0858, 0.3168, 0.0779], ["Br", "8f", 0.1106, 0.0797, 0.6799], ["Br", "8f", 0.193, 0.4324, 0.4485]], "relaxed_in": "r²SCAN+rVV10", "starting_structure": "a calculated one from the Alexandria database"}, "ground_state": {"method": "r²SCAN+rVV10", "program": "our DFT code", "energy_above_hull_meV_per_atom": 52, "magnetic_order": "none"}, "notes_on_the_results": {"notes": ["The basins leave out 3% of the cell, where the density is under 0.001 electrons per bohr³."]}, "run_times": {"this_property": ["Our DFT code, r²SCAN+rVV10 single point with Bader charges (20 atoms, 63 k-points): 26 s on 16 vCPUs (Intel Xeon)."]}}